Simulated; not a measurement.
{"formula": "PdGaSn", "space_group": "Pnma", "property": "orbital make-up of the electronic states", "method": {"name": "r²SCAN, with Löwdin's projections of the states", "program": "our DFT code", "known_error": "In our tests on 61 crystals, our DFT code and VASP agreed within 0.05 eV on a centre and 1 point on a share nine times in ten, but another choice of orbitals often changes a share by 10 to 60% of itself, and typically moves a centre by 0.1 eV, or by 0.3 for an early metal's d and 0.7 for a metal's p."}, "notes": ["Our DFT code projects the states on free atoms' orbitals, made orthogonal by Löwdin's method, and our own script averages over energy, so counts and shares are approximate.", "A shell's centre is the mean energy of the middle 80% of its filled states, over all its element's atoms, and its marks are the means around their 10% and 90% points. Its count includes its share of the bonds, so a formally empty shell has one too.", "Energies are from the Fermi level, and states are counted down to −12 eV, or −17 for Ga 4s, Ga 4p, Sn 5s and Sn 5p. A shell may have gaps between its marks, so its centre is a mean and needn't be a level. Weight in a distant band can pull a mark far out, and the centre too.", "Densities of states are of both spins, and are converged to about 5%, except beside narrow peaks and in dips. Those at the Fermi level are averaged over about 0.1 eV, so beside a steep edge they take in its tail.", "The rest of the states lies in shells that aren't named, such as most elements' outer s, or in no orbital, as between the atoms. Most metals' empty p shells aren't projected on, so their neighbours' counts and shares take in part of that weight.", "These states are calculated without spin–orbit coupling, which would split Sn 5p.", "The remaining notes are on the crystal's structure and ground state.", "r²SCAN puts grey tin, the reference for Sn, about 0.1 eV per atom too far below white tin, the metal (against the real difference in Mehl et al., arXiv:2010.07168). So a metal's formation energy can be about 0.1 eV too high for each Sn atom, as our fit to measured intermetallics also finds, with a wide scatter. That changes its energy above the hull only where elemental Sn is a competing phase."], "caution": "The crystal's structure or ground state is in some doubt; see the notes after the results.", "structure": {"cell": {"a": 7.938, "b": 4.164, "c": 7.197}, "sites": [["Pd", "4c", 0.0934, 0.25, 0.0861], ["Ga", "4c", 0.0115, 0.25, 0.739], ["Sn", "4c", 0.221, 0.25, 0.4372]], "relaxed_in": "r²SCAN", "starting_structure": "a calculated one from the Open Quantum Materials Database"}, "values": {"filled_shells": {"Pd 4d": {"electrons_per_atom": 9.3, "centre_eV": -3.47, "lower_mark_eV": -5.3, "upper_mark_eV": -2.0}, "Ga 4s": {"electrons_per_atom": 1.3, "centre_eV": -5.93, "lower_mark_eV": -9.2, "upper_mark_eV": -1.4}, "Ga 4p": {"electrons_per_atom": 1.9, "centre_eV": -3.68, "lower_mark_eV": -8.5, "upper_mark_eV": -0.6}, "Sn 5s": {"electrons_per_atom": 1.4, "centre_eV": -7.2, "lower_mark_eV": -9.6, "upper_mark_eV": -2.1}, "Sn 5p": {"electrons_per_atom": 2.5, "centre_eV": -3.01, "lower_mark_eV": -7.2, "upper_mark_eV": -0.5}}, "states_at_the_fermi_level_per_eV_per_atom": 0.34, "mean_states_per_eV_per_atom_in_ranges_from_the_fermi_level": {"−1.5 to 0 eV": 0.47, "−0.3 to 0 eV": 0.39, "0 to 0.3 eV": 0.32, "0 to 1.5 eV": 0.27}, "shares_at_the_fermi_level_percent": {"Sn 5p": 41, "Ga 4p": 28, "Pd 4d": 16, "Ga 4s": 5, "Sn 5s": 4, "the rest": 5}, "states_at_the_fermi_level_per_eV_per_atom_of_its_element": {"Pd 4d": 0.16, "Ga 4s": 0.052, "Ga 4p": 0.29, "Sn 5s": 0.044, "Sn 5p": 0.43}}, "ground_state": {"method": "r²SCAN", "program": "our DFT code", "energy_above_hull_meV_per_atom": 108, "magnetic_order": "none"}, "notes_on_the_results": {"notes": ["Within 1.5 eV of the Fermi level the density of states, per eV and atom and averaged over about 0.1 eV, is highest (0.55) at the lower end of that range. Within 1.5 eV of the Fermi level it is lowest (0.16) at +0.80 eV.", "The remaining notes are on the crystal's structure and ground state.", "Another structure of this formula, one from OQMD in space group F-43m, lies 60 meV per atom below the crystal."]}, "run_times": {"this_property": ["Our DFT code, r²SCAN single point with density of states (12 atoms, 225 k-points, 1,296-point k-mesh for the density of states): 55 s on 16 vCPUs (Intel Xeon)."]}}